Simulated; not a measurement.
{"formula": "KNOF2", "space_group": "Pnma", "property": "surface energy and band edges", "of": {"face": "(1 0 0)", "termination": "2 F, with K at 0.40 Å beneath it as cut"}, "method": {"name": "r²SCAN on a slab, with HSE06 for the band edges that are marked so", "program": "dft", "known_error": "In our tests on ten faces, ionisation energies were on average 0.4 eV off in HSE06 and 0.8 in r²SCAN, and up to 1.1 and 1.7 too low (MgO), and seven faces' affinities 0.3 and 0.4 eV off on average, and up to 0.9 and 1.2; the surface energy is untested."}, "notes": ["The band edges are the crystal's own, and leave out the face's states in the gap.", "The cut breaks 8.7 K–F (2.65 Å) and 4.4 K–O (3.24 Å) bonds per nm², for the two new faces together.", "The slab is bare and stoichiometric. A learned potential (PET-OMat) chose its cut and starting positions, from which r²SCAN relaxed it, with its middle held. A reconstruction may have been missed.", "The remaining notes are on the crystal's structure and ground state.", "The gap in r²SCAN is typically 20 to 30% too narrow, by our tests."], "caution": "Some of these results are doubtful; see the notes after them.", "structure": {"cell": {"a": 6.838, "b": 6.279, "c": 7.309}, "sites": [["K", "4c", 0.1152, 0.25, 0.1172], ["N", "4c", 0.0191, 0.25, 0.7117], ["O", "4c", 0.0485, 0.25, 0.5628], ["F", "8d", 0.1739, 0.0186, 0.8156]], "relaxed_in": "r²SCAN", "starting_structure": "a calculated one from the Materials Project", "slab": {"atoms": 60, "thickness_A": 20.5, "surface_cell": {"a": 6.28, "b": 7.31, "gamma": 90.0}}}, "values": {"surface_energy_J_per_m2": 0.28, "ionisation_energy_eV": 7.5, "electron_affinity_eV": 3.74, "ionisation_energy_hse06_eV": 8.3, "electron_affinity_hse06_eV": 3.19, "gap_at_face_eV": 3.32, "filled_surface_states_above_valence_top_eV": 0.34, "empty_surface_states_below_conduction_bottom_eV": 0.11, "tensile_surface_stress_averaged_over_directions_N_per_m": 0.1, "outer_atoms_move_out_from_slab_middle_A": {"F": -0.19}}, "ground_state": {"method": "r²SCAN", "program": "dft", "energy_above_hull_meV_per_atom": 0, "magnetic_order": "none"}, "notes_on_the_results": {"notes": ["Relaxing moves O atoms by up to 1.1 Å, so the values are of a face that has rearranged, and may no longer end as it was cut.", "Another cut of this face gives 0.21 J/m².", "The remaining notes are on the crystal's structure and ground state.", "The crystal's relaxation moved far from the starting structure."]}, "run_times": {"this_property": ["The learned potential PET-OMat, first guess at the structure, which DFT may not use (20 atoms): 8 s on 4 vCPUs (AMD EPYC).", "The learned potential PET-OMat, screening and relaxations of candidate slabs, 3 runs (at most 128 atoms): from 3.0 min (1 face) to 16 min (12 faces) on 16 vCPUs (AMD EPYC), summing to 23 min.", "r²SCAN relaxation in a fixed cell, 10 runs (cell with vacuum): from 18 s (60 atoms, 9 k-points, 7 steps) to 3.2 min (120 atoms, 6 k-points, 7 steps) on 16 vCPUs, summing to 8.7 min.", "r²SCAN single point, 9 runs (cell with vacuum): from 10 s (80 atoms, 2 k-points) to 50 s (120 atoms, 6 k-points) on 16 vCPUs (Intel Xeon), summing to 3.9 min.", "r²SCAN single point, 9 runs: from 14 s (20 atoms, 48 k-points) to 71 s (40 atoms, 12 k-points, cell with vacuum) on 4 vCPUs (Intel Xeon), summing to 5.0 min.", "r²SCAN single point with band energies, 5 runs (cell with vacuum): from 33 s (60 atoms, 12 k-points, bands at 16 k-points) to 91 s (120 atoms, 6 k-points, bands at 14 k-points) on 16 vCPUs (Intel Xeon), summing to 4.9 min.", "r²SCAN single point with band energies, 2 runs (20 atoms, bands at 1 k-point): 11 s (3×3×3 k-mesh) and 12 s (36 k-points) on 4 vCPUs (Intel Xeon).", "HSE06 single point with band energies (20 atoms, 3×3×3 k-mesh, bands at 2 k-points): 19 s on 16 vCPUs (Intel Xeon).", "HSE06 single point, 5 runs (cell with vacuum): from 32 s (40 atoms, 4 k-points) to 1.9 min (80 atoms, 2 k-points) on 16 vCPUs (Intel Xeon), summing to 4.8 min.", "Together these used 12 vCPU-hours.", "These runs were for 5 cuts of its faces together."]}}